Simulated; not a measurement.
{"formula": "Y6GeSe3S2", "space_group": "C2/m", "property": "optical response and colour of a metal", "method": {"name": "r²SCAN", "program": "dft", "known_error": "In our tests on 21 metals, its reflectance near 633 nm missed the measured one by 4 percentage points in the median, but by 19 to 28 in copper, TiN and AuAl₂, and in an earlier test by 38 in VN."}, "notes": ["The spectrum is that of independent particles, without local fields or spin–orbit coupling. The free electrons' damping isn't calculated, but taken as 0.1 eV. The transitions between bands are smeared by 0.1 eV, and their lifetimes, which would smooth peaks and dips, are left out.", "A reflectance is a flat surface's at normal incidence, and the colour is that of its mirror reflection in daylight. They and ε are means over polarisations. The film is free-standing and has that mean ε, and the sunlight is AM1.5G. The sphere is far smaller than the wavelength, and a value for a range is a mean over photon energy. The dip is the lowest clear local minimum from 390 to 750 nm, and its place is only rough.", "The lowest plasmon is taken as the first energy at which ε₁ rises through zero with an ε₂ under 2, or under 5 if that zero is sharp. The strongest peak of energy loss can lie far higher."], "values": {"unscreened_plasma_energy_of_free_electrons_eV": 4.23, "least_unscreened_plasma_energy_over_polarisations_eV": 3.69, "polarisation_of_plasmon_and_onset": "in the direction in which the crystal conducts best", "lowest_plasmon_eV": 1.93, "interband_onset_eV": null, "width_of_clear_window_above_plasmon_eV": 0.0, "reflectance_percent": {"450 nm": 23, "550 nm": 21, "633 nm": 20, "650 nm": 27}, "permittivity_at_633_nm": {"ε1": 0.4, "ε2": 2.8}, "dip_in_reflectance": {"wavelength_nm": 610, "reflectance_percent": 16}, "interband_ε2": {"0.5 eV": 20, "0.75 eV": 11, "1 eV": 14, "1.25 eV": 5.9, "1.5 eV": 3.4, "2 eV": 2.6, "3 eV": 4.7, "5 eV": 5.8}, "colour_CIELAB": {"L*": 52, "a*": -4, "b*": -5, "C*": 6}, "sunlight_absorbed_by_an_opaque_piece_percent": 48, "daylight_through_a_10_nm_film_percent": 66, "width_of_hyperbolic_range_eV": 0.0, "absorption_of_a_small_sphere_in_water_um2_per_um3": {"400 to 700 nm": 22, "700 to 1350 nm": 21}, "mean_interband_ε2_from_800_to_2500_nm": 10}, "structure": {"cell": {"a": 6.965, "b": 12.052, "c": 7.066, "beta": 109.13}, "sites": [["Y", "4i", 0.2563, 0, 0.7682], ["Y", "8j", 0.2438, 0.1669, 0.2315], ["Ge", "2a", 0, 0, 0], ["Se", "2d", 0, 0.5, 0.5], ["Se", "4h", 0, 0.167, 0.5], ["S", "4g", 0, 0.3334, 0]], "relaxed_in": "r²SCAN", "starting_structure": "a calculated one from the Alexandria database"}, "ground_state": {"method": "r²SCAN", "program": "dft", "energy_above_hull_meV_per_atom": 2, "magnetic_order": "none"}, "notes_on_the_results": {"notes": ["The free electrons' plasma energy is 4.23 eV (4.5 along a, 4.4 along b and 3.7 perpendicular to the ab plane). The plasmon is given for light polarised in the direction in which the crystal conducts best. With the transitions between bands, the lowest plasmon lies at 1.93 eV, where that polarisation's ε₁ rises through zero and ε₂, with the free electrons' part, is 1.8.", "Up to 8 eV, the mean ε₂ of the transitions between bands has local peaks of 17 at 0.9 eV and 8.1 at 5.8 eV. For light polarised in the direction in which the crystal conducts best, the ε₂ of the transitions between bands is already over 1 at 0.3 eV, the lowest energy that is looked at, so no onset is given. It is over 1 at the plasmon, so no clear window, in which it would stay under 1, opens there.", "At 633 nm, by axis, ε is 0.16 + 1.8i along b, 0.28 + 2.4i at 26° from a and 0.77 + 4.1i at 45° from c. Depending on the polarisation, the reflectance runs from 15 to 27%, a contrast of 12 points.", "Between 0.5 and 5 eV, a small sphere of it in water absorbs with its most prominent peak at 1.70 eV, where its cross-section for each volume is 74 μm² per μm³ and ε is −3.3 + 1.9i for the polarisation that absorbs most. The sphere's plasmon needs ε₁ near −3.5 and a small ε₂.", "From 7.54 eV to 7.88 eV, ε₁ is negative for one polarisation and positive for another, and that is the widest of several such stretches. But to count as hyperbolic it has to be larger in size than ε₂ in both, and no such range is 0.05 eV wide. Within that stretch it comes nearest at 7.68 eV, where ε is −0.65 + 7.0i at 34° from c and 0.48 + 6.1i at 15° from a."]}, "run_times": {"this_property": ["r²SCAN single point with independent-particle optics (12 atoms, 240 k-points, 182 bands, k·p interpolation between the k-points): 70 s on 16 vCPUs (AMD EPYC)."]}}